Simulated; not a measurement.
{"formula": "CaNi5Sb3", "space_group": "Cmcm", "property": "orbital make-up of the electronic states", "method": {"name": "r²SCAN, with Löwdin's projections of the states", "program": "our DFT code", "known_error": "In our tests on 61 crystals, our DFT code and VASP agreed within 0.05 eV on a centre and 1 point on a share nine times in ten, but another choice of orbitals often changes a share by 10 to 60% of itself, and typically moves a centre by 0.1 eV, or by 0.3 for an early metal's d and 0.7 for a metal's p."}, "notes": ["Our DFT code projects the states on free atoms' orbitals, made orthogonal by Löwdin's method, and our own script averages over energy, so counts and shares are approximate.", "A shell's centre is the mean energy of the middle 80% of its filled states, over all its element's atoms, and its marks are the means around their 10% and 90% points. Its count includes its share of the bonds, so a formally empty shell has one too.", "Energies are from the Fermi level, and states are counted down to −12 eV, or −17 for Sb 5s and Sb 5p. A shell may have gaps between its marks, so its centre is a mean and needn't be a level. Weight in a distant band can pull a mark far out, and the centre too.", "Densities of states are of both spins, and are converged to about 5%, except beside narrow peaks and in dips. Those at the Fermi level are averaged over about 0.1 eV, so beside a steep edge they take in its tail.", "The rest of the states lies in shells that aren't named, such as most elements' outer s, or in no orbital, as between the atoms. Most metals' empty p shells aren't projected on, so their neighbours' counts and shares take in part of that weight.", "The empty d shell of Ca is projected on for the shares, and not for the counts.", "The d shell of Ca is wide enough to take in part of the neighbours' states, so its weight at the Fermi level can be too high.", "These states are calculated without spin–orbit coupling, which would split Sb 5p."], "structure": {"cell": {"a": 3.96, "b": 12.837, "c": 12.256}, "sites": [["Ca", "4c", 0, 0.1821, 0.25], ["Ni", "4a", 0, 0, 0], ["Ni", "8f", 0, 0.1854, 0.5675], ["Ni", "8f", 0, 0.455, 0.1425], ["Sb", "4c", 0, 0.8975, 0.25], ["Sb", "8f", 0, 0.3745, 0.5468]], "relaxed_in": "r²SCAN", "starting_structure": "a calculated one from the Alexandria database"}, "values": {"filled_shells": {"Ni 3d": {"electrons_per_atom": 9.0, "centre_eV": -1.94, "lower_mark_eV": -3.6, "upper_mark_eV": -0.9}, "Sb 5s": {"electrons_per_atom": 1.6, "centre_eV": -10.51, "lower_mark_eV": -11.8, "upper_mark_eV": -6.4}, "Sb 5p": {"electrons_per_atom": 3.9, "centre_eV": -4.17, "lower_mark_eV": -6.2, "upper_mark_eV": -1.3}}, "states_at_the_fermi_level_per_eV_per_atom": 0.51, "mean_states_per_eV_per_atom_in_ranges_from_the_fermi_level": {"−1.5 to 0 eV": 1.35, "−0.3 to 0 eV": 0.54, "0 to 0.3 eV": 0.5, "0 to 1.5 eV": 0.42}, "shares_at_the_fermi_level_percent": {"Ni 3d": 62, "Sb 5p": 22, "Ca 3d": 7, "Sb 5s": 2, "the rest": 7}, "states_at_the_fermi_level_per_eV_per_atom_of_its_element": {"Ca 3d": 0.31, "Ni 3d": 0.57, "Sb 5s": 0.032, "Sb 5p": 0.34}}, "ground_state": {"method": "r²SCAN", "program": "our DFT code", "energy_above_hull_meV_per_atom": 29, "magnetic_order": "none"}, "notes_on_the_results": {"notes": ["Within 1.5 eV of the Fermi level the density of states, per eV and atom and averaged over about 0.1 eV, is highest (3.07) at −1.40 eV. It stays above half of that from −2.68 to −1.02 eV, which reaches beyond those 1.5 eV. Within 1.5 eV of the Fermi level it is lowest (0.25) at the upper end of that range."]}, "run_times": {"this_property": ["Our DFT code, r²SCAN single point with density of states, 2 runs (18 atoms, 243 k-points, 1,734-point k-mesh for the density of states): 84 s to 4.2 min each on 16 vCPUs.", "Of these, the runs added for the analysis of the shells (methods run: r²SCAN) used 22 vCPU-minutes.", "Of these, the runs added for the analysis of the Fermi level (methods run: r²SCAN) used 67 vCPU-minutes.", "A calculation may also rest on runs that weren't added for it."]}}